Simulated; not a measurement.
{"formula": "Sr4RhAg3", "space_group": "Pmm2", "property": "optical response and colour of a metal", "method": {"name": "r²SCAN", "program": "dft", "known_error": "In our tests on 21 metals, its reflectance near 633 nm missed the measured one by 4 percentage points in the median, but by 19 to 28 in copper, TiN and AuAl₂, and in an earlier test by 38 in VN."}, "notes": ["The spectrum is that of independent particles, without local fields or spin–orbit coupling. The free electrons' damping isn't calculated, but taken as 0.1 eV. The transitions between bands are smeared by 0.1 eV, and their lifetimes, which would smooth peaks and dips, are left out.", "A reflectance is a flat surface's at normal incidence, and the colour is that of its mirror reflection in daylight. They and ε are means over polarisations. The film is free-standing and has that mean ε, and the sunlight is AM1.5G. The sphere is far smaller than the wavelength, and a value for a range is a mean over photon energy.", "r²SCAN puts the filled d bands of Ag too high, so any transitions from them begin too low, in a true metal by some tenths of an eV.", "The lowest plasmon is taken as the first energy at which ε₁ rises through zero with an ε₂ under 2, or under 5 if that zero is sharp. The strongest peak of energy loss can lie far higher."], "structure": {"cell": {"a": 4.416, "b": 4.668, "c": 11.604}, "sites": [["Sr", "1a", 0, 0, 0], ["Sr", "1b", 0, 0.5, 0.3043], ["Sr", "1c", 0.5, 0, 0.5385], ["Sr", "1d", 0.5, 0.5, 0.7969], ["Rh", "1a", 0, 0, 0.7284], ["Ag", "1b", 0, 0.5, 0.597], ["Ag", "1c", 0.5, 0, 0.2256], ["Ag", "1d", 0.5, 0.5, 0.09]], "relaxed_in": "r²SCAN", "starting_structure": "a calculated one from the Alexandria database"}, "values": {"unscreened_plasma_energy_of_free_electrons_eV": 3.29, "least_unscreened_plasma_energy_over_polarisations_eV": 2.51, "polarisation_of_plasmon_and_onset": "along b", "lowest_plasmon_eV": 4.75, "interband_onset_eV": null, "width_of_clear_window_above_plasmon_eV": 0.0, "reflectance_percent": {"450 nm": 51, "550 nm": 57, "633 nm": 55, "650 nm": 54}, "permittivity_at_633_nm": {"ε1": -3.9, "ε2": 14}, "interband_ε2": {"0.5 eV": 45, "0.75 eV": 29, "1 eV": 21, "1.25 eV": 18, "1.5 eV": 16, "2 eV": 14, "3 eV": 6.2, "5 eV": 2.6}, "plasmonic_quality_−ε1/ε2_at_633_nm": 0.28, "colour_CIELAB": {"L*": 79, "a*": -1, "b*": 4, "C*": 4}, "sunlight_absorbed_by_an_opaque_piece_percent": 42, "daylight_through_a_10_nm_film_percent": 37, "width_of_hyperbolic_range_eV": 0.0, "absorption_of_a_small_sphere_in_water_um2_per_um3": {"400 to 700 nm": 30, "700 to 1350 nm": 8.0}, "mean_interband_ε2_from_800_to_2500_nm": 24}, "ground_state": {"method": "r²SCAN", "program": "dft", "energy_above_hull_meV_per_atom": 21, "magnetic_order": "none"}, "notes_on_the_results": {"notes": ["The free electrons' plasma energy is 3.29 eV (3.1 along a, 4.0 along b and 2.5 along c). The plasmon is given for light polarised along b, where the crystal conducts best. With the transitions between bands, the lowest plasmon lies at 4.75 eV, where that polarisation's ε₁ rises through zero and ε₂, with the free electrons' part, is 1.9. By axis, the lowest plasmons are: none under 8 eV (a zero at 1.87 eV is too damped) along a, 4.75 eV along b and 7.72 eV (a zero at 1.11 eV is too damped) along c.", "Up to 8 eV, the mean ε₂ of the transitions between bands has a local peak of 2.7 at 6.0 eV. For light polarised along b, the ε₂ of the transitions between bands is already over 1 at 0.3 eV, the lowest energy that is looked at, so no onset is given. It is over 1 at the plasmon, so no clear window, in which it would stay under 1, opens there.", "At 633 nm, by axis, ε is −0.30 + 13i along a, −8.3 + 13i along b and −3.1 + 15i along c. Depending on the polarisation, it reflects 48% along a, 63% along b and 54% along c, a contrast of 15 points.", "Between 0.5 and 5 eV, a small sphere of it in water absorbs with its most prominent peak at 3.96 eV, where its cross-section for each volume is 115 μm² per μm³ and ε is −2.4 + 2.3i for the polarisation that absorbs most. The sphere's plasmon needs ε₁ near −3.5 and a small ε₂.", "From 4.41 eV to 5.39 eV, ε₁ is negative for one polarisation and positive for another, and that is the widest of several such stretches. But to count as hyperbolic it has to be larger in size than ε₂ in both, and no such range is 0.05 eV wide. Within that stretch it comes nearest at 4.74 eV, where ε is 0.79 + 2.4i along a, −0.03 + 1.8i along b and −0.64 + 1.9i along c."]}, "run_times": {"this_property": ["r²SCAN single point with independent-particle optics (8 atoms, 252 k-points, 126-point k-mesh for the optics, 148 bands, k·p interpolation between the k-points): 1.8 min on 4 vCPUs (AMD EPYC)."]}}